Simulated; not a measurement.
{"formula": "BeGeN2", "space_group": "Pna2_1", "property": "relaxed structure and formation energy", "method": {"name": "r²SCAN", "program": "dft", "known_error": "On compounds other than oxides and halides in our tests, it missed measured formation enthalpies by 0.06 eV per atom and volumes by 1.6% on average. Its competing phases and elements may have used any of our builds. Put on one zero, their energies agreed within 0.13 meV per atom in nine of ten, but about one magnetic run in fifty ended in another state."}, "notes": ["A learned potential took the relaxation's first steps, and DFT finished it. No distortion of lower symmetry was looked for, except any that an order of spins or orbitals brings, so the crystal may be unstable against one.", "The hull is built from a list of measured and predicted phases of these elements, in the same method. Most of those were relaxed by a learned potential and then loosely by DFT, which in a few left the potential's cell as it was.", "A label such as N1 counts that element's sites, in the structure's order.", "The formation energy is relative to hcp Be, diamond Ge and N₂ molecules.", "Our list of phases has no other structure of this formula, so none was compared.", "The relaxed crystal is itself among the listed phases, one from the Materials Project.", "The gap in r²SCAN is typically 20 to 30% too narrow, by our tests."], "values": {"formation_energy_eV_per_atom": -0.764, "energy_above_hull_meV_per_atom": 0, "cohesive_energy_eV_per_atom": 5.08, "band_gap_eV": 4.14, "gap_is_direct": true, "least_direct_gap_eV": 4.14, "density_g_per_cm3": 4.96, "volume_Å3_per_atom": 9.19, "magnetic_order": "none", "dimensions_of_bonding": 3, "is_polar": true, "nearest_neighbours_Å": {"Be–N": 1.76, "Ge–N": 1.85}, "neighbours": {"Be": "4 N (2 at 1.76, 1 at 1.77 and 1 at 1.79 Å) [BeN₄ tetrahedron]", "Ge": "4 N (1 at 1.85, 2 at 1.86 and 1 at 1.87 Å) [GeN₄ tetrahedron]", "N1": "2 Be at 1.76 and 1.77 Å and 2 Ge at 1.85 and 1.86 Å", "N2": "2 Be at 1.76 and 1.79 Å and 2 Ge at 1.86 and 1.87 Å"}, "shortest_distances_of_other_pairs_Å": {"Be–Ge": 2.92, "Be–Be": 2.95, "Ge–Ge": 2.97}, "lowest_mixture_of_other_formulas": [{"formula": "Ge3N4", "space_group": "P6_3/m", "share_of_atoms": 0.583, "formation_energy_eV_per_atom": -0.164, "structure_is_from": "the Materials Project"}, {"formula": "Be3N2", "space_group": "Ia-3", "share_of_atoms": 0.417, "formation_energy_eV_per_atom": -1.219, "structure_is_from": "the Materials Project"}], "energy_above_that_mixture_meV_per_atom": -161}, "measured": ["Measured on BeGeN2 (Pmc21): band gap 4.9 eV (powder, diffuse reflectance)."], "structure": {"cell": {"a": 5.144, "b": 5.906, "c": 4.838}, "sites": [["Be", "4a", 0.0803, 0.1251, 0], ["Ge", "4a", 0.09, 0.6246, -0.0002], ["N", "4a", 0.0739, 0.1171, 0.366], ["N", "4a", 0.0892, 0.6326, 0.3856]], "relaxed_in": "r²SCAN", "before_relaxation": {"source": "a calculated one from the Materials Project", "space_group": "Pna2_1", "cell": {"a": 5.15, "b": 5.914, "c": 4.843}, "sites": [["Be", "4a", 0.0802, 0.1251, 0], ["Ge", "4a", 0.0903, 0.6245, 0.0005], ["N", "4a", 0.0735, 0.1171, 0.3666], ["N", "4a", 0.0892, 0.6325, 0.3863]]}}, "notes_on_the_results": {"notes": ["Through its 4 N, Be shares corners with 4 Be (Be–N–Be 113°) and 8 Ge. Through its 4 N, Ge shares corners with 8 Be and 4 Ge (Ge–N–Ge 106°).", "No moments survive from a start with parallel spins.", "The band gap is direct, at Γ."]}, "run_times": {"relaxation_and_ground_state": ["The learned potential PET-MAD, first guess at the structure, which DFT may not use (16 atoms): 19 s on 4 vCPUs (AMD EPYC).", "r²SCAN single point, 2 runs (16 atoms): 12 s (72 k-points, spin-polarised) and 37 s (256 k-points) on 4 vCPUs.", "r²SCAN relaxation (16 atoms, 72 k-points, 5 steps): 8 s on 4 vCPUs (AMD EPYC 9R45).", "r²SCAN single point with band energies, 2 runs (16 atoms, 72 k-points): 9 s (bands at 4 k-points) and 13 s (bands at 95 k-points) on 4 vCPUs (Intel Xeon 6975P-C).", "Together these used 6.5 vCPU-minutes."]}}